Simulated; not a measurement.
{"formula": "Ag2ZnSiSe4", "space_group": "I-4", "property": "point defect", "of": {"defect": "Li on Zn's site"}, "method": {"name": "HSE06 supercell at one k-point, with the atoms held where r²SCAN left them after a search in PBEsol, and corrected for its size", "program": "VASP 6.6.1, with our DFT code for the band gap and the permittivities, and pydefect 0.10.1 for the correction", "known_error": "Only two deep acceptors' levels were checked, which were 0.06 and 0.13 eV deeper than measured."}, "notes": ["Charges from +1 to −1 were calculated, in a supercell of 48 atoms whose images lie 10.9 Å apart. There, at one mean-value k-point, away from Γ, VASP relaxed seven defect structures with PBEsol, and then, with r²SCAN, the best at each charge that the defect held. A relaxation stops, often at its first step in the second functional, once it is predicted to gain under 4 meV more in the first or 8 meV in the second, and that gain is counted. One that runs out of steps may have up to 50 meV left. The size correction (after Kumagai and Oba) uses a static permittivity of 9.5 to 10.0 by axis.", "Only the nearest neighbours are listed, so longer bonds may be left out.", "The remaining notes are on the crystal's structure and ground state.", "r²SCAN puts Cu's and Ag's filled d levels too high, so such a compound's gap is typically 0.6 to 1.1 eV too narrow, and can close."], "caution": "Some of these results are doubtful; see the notes after them.", "structure": {"cell": {"a": 5.981, "c": 10.79}, "sites": [["Ag", "2a", 0, 0, 0], ["Ag", "2c", 0, 0.5, 0.25], ["Zn", "2b", 0, 0, 0.5], ["Si", "2d", 0, 0.5, 0.75], ["Se", "8g", 0.2096, 0.2645, 0.6295]], "relaxed_in": "r²SCAN", "starting_structure": "a calculated one, made by putting other elements into a structure from the Materials Project or the Crystallography Open Database and relaxing it with the learned potential PET-OMat"}, "values": {"host_band_gap_eV": 1.97, "stable_charges": [0, -1], "transition_levels": [{"charges": "0/-1", "above_valence_band_eV": null, "below_conduction_band_eV": null}]}, "ground_state": {"method": "r²SCAN", "program": "our DFT code", "energy_above_hull_meV_per_atom": 6, "magnetic_order": "none"}, "notes_on_the_results": {"notes": ["VASP then ran HSE06 on three of the defect's structures and on the perfect cell, with the atoms held. Those are the states that were stable in r²SCAN or might become so, and the hybrid hasn't tested any other charge. The valence-band top is the perfect cell's highest level, moved by r²SCAN's step from its k-point to the true top, and the gap of 2.0 eV is HSE06's by our DFT code.", "A carrier is widely spread in the hybrid. In so small a cell its exchange with itself and the size correction then make its level too deep, so that isn't settled. In our tests such acceptors came out 0.15 to 0.35 eV deeper than measured.", "As the Fermi level rises through the gap, the defect's charge goes from 0 to −1. (0/−1) isn't settled, and came out 0.32 eV above the valence-band top and 1.65 eV below the conduction-band bottom. No positive state was found to be stable in the gap (though the crossing (+1/0) lies only 0.45 eV inside the valence band).", "Counting from the valence-band top, the study from r²SCAN's energies, in the same gap, has (0/−1) at 0.18 eV.", "At a charge of −1, it has 4 Se at 2.49 Å, where Zn had 4 Se at 2.45 Å. At a charge of 0, with one unpaired electron, it has 4 Se at 2.50 Å, where Zn had 4 Se at 2.45 Å.", "At a charge of 0 a carrier has a wide orbital, which in so small a cell gains up to 0.11 eV too much by exchange with itself, so it may be bound that much less."]}, "run_times": {"this_property": ["Our DFT code, r²SCAN single point (8 atoms, 4×4×4 k-mesh): 10 s on 4 vCPUs (AMD EPYC).", "Our DFT code, HSE06 single point with band energies (8 atoms, 75 k-points, bands at 2 k-points): 57 s on 16 vCPUs (AMD EPYC).", "Our DFT code, r²SCAN single point with band energies (8 atoms, 5×5×5 k-mesh, bands at 4 k-points): 11 s on 4 vCPUs (AMD EPYC).", "Our DFT code, r²SCAN DFPT Γ-point phonons, permittivity and Born charges with their ground state (8 atoms, 128 k-points, further k-points of its own for the field's response): 70 s on 16 vCPUs (AMD EPYC).", "pydefect, finite-size charge corrections, 8 runs: 2 to 3 s each on 4 vCPUs (AMD EPYC), summing to 18 s.", "Its runs, timed or not, include those on the perfect crystal, and the semilocal search for the defect's structures."]}}